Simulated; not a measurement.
{"formula": "LiYF4", "space_group": "I4_1/a", "property": "the optical frequencies, with the atoms that move in each", "method": {"name": "lattice dynamics at Γ, starting from the crystal as relaxed in LDA", "program": "our DFT code", "run_in": "LDA", "as_run": ["Our DFT code calculated the vibrations at Γ by perturbation theory in LDA, for the relaxed crystal."], "in_general": "The harmonic frequencies at the zone centre of the primitive cell are calculated in the ground state's own method and magnetic order, for a metal or an insulator. They leave out the longitudinal shift, anharmonicity and the rest of the zone, so they can't show that a crystal is stable. Against 15 or more crystals' measurements, r²SCAN's and HSE06's highest frequency was typically 2 or 3% off, more if soft. Our DFT code gives the force constants, or VASP the forces on displaced atoms, from which our own scripts take them. The scripts impose the crystal's symmetry and the acoustic sum rule, and find the modes."}, "notes": ["Our DFT code calculated the vibrations at Γ by perturbation theory in LDA, for the relaxed crystal."], "values": {"lowest_optical_vibration_at_Γ_in_cm⁻¹": 137, "highest_vibration_at_Γ_without_the_longitudinal_shift_in_cm⁻¹": 500}, "structure": {"origin_choice": 2, "cell": {"a": 5.063, "c": 10.541}, "sites": [["Li", "4a", 0, 0.25, 0.125], ["Y", "4b", 0, 0.25, 0.625], ["F", "16f", 0.1631, 0.029, 0.7938]], "relaxed_in": "LDA", "starting_structure": "a measured one from the Crystallography Open Database"}, "notes_on_the_results": {"notes": ["Optical vibrations at Γ in cm⁻¹, each with the element that has the largest share of its kinetic energy: 137 (×2, 89% F), 146 (100% F), 147 (×2, 67% F), 175 (64% F), 201 (84% F), 201 (×2, 56% Y), 237 (100% F), 241 (49% Y), 264 (41% F), 279 (100% F), 306 (×2, 78% F), 334 (×2, 93% F), 341 (×2, 75% F), 346 (72% F), 369 (100% F), 377 (83% F), 381 (×2, 68% F), 387 (80% F), 394 (52% Li), 441 (100% F), 451 (60% Li), 460 (100% F), 478 (×2, 86% Li), 500 (×2, 68% Li). In a polar crystal these are the transverse frequencies.", "Each element's frequency in cm⁻¹, if one of its atoms moved in every primitive cell, all in step, with the other atoms held, as a root mean square over sites and directions: Li 427, Y 224 and F 311. The root mean square of all the frequencies at Γ, with the three acoustic ones as zero, is 321 cm⁻¹."]}, "run_times": {"this_calculation": ["Our DFT code, LDA DFPT Γ-point phonons with their ground state (12 atoms, 75 k-points): 27 s on 16 vCPUs (AMD EPYC)."]}}